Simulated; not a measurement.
{"material": "amorphous Si₀.₈Sc₀.₂O₁.₉ on Si", "family": "amorphous insulators on silicon, germanium and other cubic channels", "design": {"channel": "Si", "host": "Si", "guest": "Sc", "share": 0.2, "nitrogen": 0}, "what": "one cell of amorphous Si₀.₈Sc₀.₂O₁.₉", "formula": "Sc8O76Si32", "method": "Quenched from the melt with the learned potential PET-MAD, which also gave the vibrations, and relaxed with its cell in r²SCAN (our DFT code). The gap with vibrations is from one snapshot, so its difference from the gap at rest is noisy. A gap is at Γ. It passes over one filled level for every 20 anions, and up to as many empty ones that are spread over fewer than ten atoms. The optical permittivity is from r²SCAN in VASP.", "check_against_measurements": {"summary": "This method failed its check, against internal photoemission from one group on 12 channels and photoemission from seven groups on silicon. Between channels, a change in the insulator's conduction edge over the channel's valence edge was 0.68 eV off (root mean square), where 0.5 was allowed and predicting no change gives 0.70. A change of insulator was 0.69 eV off for electrons, against 0.64, and 0.87 for holes, against 0.92. Without silica, both were about twice as far off as predicting no change. Against internal photoemission, the conduction edges of insulators other than silica lay 0.5 eV too low on silicon, on average, and 0.5 eV too high on germanium. Barriers for holes were 0.7 eV too high on average, and Al₂O₃'s and HfO₂'s on silicon 0.9 to 2.3 eV too high. Nine of the alloy channels weren't compared, SiGe among them. The channel's gap, which the barrier for electrons subtracts, is unchecked, as are the density, the permittivity and the bonds.", "properties": {}}, "caveats": ["By our own rule, a cell is partly crystallised if its cations' strongest Bragg peak is over half a perfect crystal's. Glassy ones have 0.15 to 0.4 of it, and some lie between.", "The hybrid's gaps of these glasses can miss those of real films by about 2 eV either way. Silica's is 9.9 eV against a measured 8.9 (Afanas'ev and Stesmans, 2000)."], "quench_ps": 13.8, "partly_crystallised": false, "density_g_cm3": 2.353, "optical_permittivity_zz": 2.332, "gap_ev": {"r2scan": 5.102, "hse06": 6.317, "dielectric_dependent_pbe0": 8.758, "dielectric_dependent_pbe0_with_vibrations": 8.776}, "cations": {"Sc": {"anions_around": 4.875, "median_bond_angstrom": 2.055}, "Si": {"anions_around": 4.0, "median_bond_angstrom": 1.621}}, "largest_force_left_ev_angstrom": 0.044, "structure_from_learned_potential": {"lattice_angstrom": [[12.167, 0.0, 0.0], [0.0, 12.167, 0.0], [0.0, 0.0, 12.167]], "sites_fractional": [["O", 0.029, 0.5651, 0.8445], ["O", 0.0659, 0.3781, 0.941], ["O", 0.7854, 0.3055, 0.7493], ["O", 0.9858, 0.4351, 0.5954], ["Si", 0.1123, 0.3968, 0.6027], ["O", 0.518, 0.2031, 0.4346], ["O", 0.1887, 0.9342, 0.611], ["Si", 0.1809, 0.9024, 0.1693], ["Si", 0.7993, 0.4971, 0.0217], ["Si", 0.6582, 0.8763, 0.1425], ["O", 0.3397, 0.8625, 0.4776], ["Sc", 0.9129, 0.6647, 0.8703], ["Si", 0.1286, 0.7236, 0.3184], ["O", 0.5928, 0.0075, 0.7801], ["Si", 0.0152, 0.0263, 0.3285], ["O", 0.4903, 0.6723, 0.6281], ["Si", 0.7442, 0.4313, 0.7812], ["Si", 0.5024, 0.6914, 0.234], ["Si", 0.1155, 0.2067, 0.1992], ["Si", 0.8601, 0.4622, 0.5699], ["O", 0.7872, 0.5008, 0.6763], ["O", 0.805, 0.3463, 0.5302], ["O", 0.8849, 0.4074, 0.0707], ["O", 0.8844, 0.9996, 0.3133], ["Si", 0.8814, 0.8064, 0.6378], ["Si", 0.1141, 0.4674, 0.8518], ["O", 0.2855, 0.9883, 0.1703], ["O", 0.8556, 0.5551, 0.4774], ["O", 0.3343, 0.6195, 0.4994], ["O", 0.9858, 0.0075, 0.9606], ["O", 0.3331, 0.5456, 0.7061], ["Sc", 0.2762, 0.1992, 0.615], ["O", 0.0395, 0.1536, 0.2957], ["O", 0.1818, 0.4743, 0.5173], ["O", 0.8232, 0.9145, 0.6844], ["O", 0.1226, 0.7927, 0.4353], ["Si", 0.544, 0.9545, 0.6703], ["Si", 0.9892, 0.3303, 0.0356], ["O", 0.048, 0.9934, 0.4529], ["O", 0.4244, 0.7899, 0.2822], ["O", 0.7803, 0.6809, 0.3249], ["O", 0.7924, 0.1406, 0.6121], ["O", 0.011, 0.8383, 0.6164], ["O", 0.145, 0.1286, 0.0903], ["O", 0.4692, 0.9922, 0.3675], ["Si", 0.2736, 0.1162, 0.1341], ["O", 0.4614, 0.6233, 0.1297], ["O", 0.9368, 0.217, 0.991], ["O", 0.1447, 0.882, 0.0446], ["O", 0.6115, 0.8417, 0.6466], ["O", 0.3472, 0.4637, 0.3598], ["O", 0.2087, 0.7906, 0.2338], ["Si", 0.3467, 0.4996, 0.831], ["Si", 0.0623, 0.8984, 0.941], ["O", 0.4836, 0.3498, 0.0448], ["O", 0.0204, 0.0588, 0.7098], ["Si", 0.8079, 0.9862, 0.2077], ["O", 0.0109, 0.7097, 0.2604], ["O", 0.2892, 0.7528, 0.6588], ["O", 0.5477, 0.0376, 0.5657], ["O", 0.5437, 0.805, 0.4525], ["Sc", 0.5096, 0.3055, 0.7672], ["Si", 0.4816, 0.4726, 0.3537], ["O", 0.9834, 0.7955, 0.9294], ["Sc", 0.8601, 0.0563, 0.7302], ["O", 0.078, 0.9538, 0.2379], ["O", 0.8027, 0.8599, 0.1485], ["O", 0.3812, 0.3716, 0.8252], ["O", 0.8703, 0.709, 0.7245], ["O", 0.6161, 0.4221, 0.8099], ["O", 0.4211, 0.2914, 0.6153], ["O", 0.1435, 0.274, 0.5692], ["O", 0.3422, 0.0987, 0.5086], ["O", 0.6743, 0.6572, 0.5246], ["Si", 0.7558, 0.2636, 0.6221], ["Si", 0.258, 0.5368, 0.4296], ["Si", 0.3146, 0.8724, 0.6079], ["Si", 0.4425, 0.8633, 0.3915], ["O", 0.8037, 0.4935, 0.8866], ["O", 0.5124, 0.186, 0.8882], ["Sc", 0.617, 0.328, 0.1481], ["Si", 0.8916, 0.0932, 0.9911], ["O", 0.1833, 0.6056, 0.3442], ["Sc", 0.6296, 0.0514, 0.9268], ["O", 0.6757, 0.9812, 0.2293], ["Si", 0.5819, 0.7423, 0.5633], ["O", 0.8421, 0.0738, 0.1146], ["O", 0.5283, 0.4213, 0.4696], ["O", 0.2363, 0.1012, 0.7371], ["Sc", 0.8673, 0.706, 0.1967], ["Si", 0.7884, 0.6683, 0.4558], ["O", 0.438, 0.5698, 0.8957], ["Si", 0.5202, 0.3012, 0.5254], ["O", 0.8381, 0.6209, 0.0496], ["O", 0.6104, 0.7628, 0.1889], ["O", 0.6771, 0.4642, 0.0668], ["O", 0.141, 0.4109, 0.7334], ["O", 0.5915, 0.1772, 0.0784], ["O", 0.6199, 0.9202, 0.026], ["O", 0.8459, 0.7746, 0.5116], ["Si", 0.0865, 0.8855, 0.5217], ["O", 0.1401, 0.9256, 0.8346], ["O", 0.5353, 0.3948, 0.2603], ["O", 0.2471, 0.2055, 0.235], ["Si", 0.4803, 0.2191, 0.0131], ["Si", 0.3613, 0.6448, 0.6262], ["Sc", 0.5093, 0.5181, 0.0219], ["O", 0.2317, 0.5093, 0.8977], ["O", 0.6206, 0.2825, 0.6156], ["O", 0.7941, 0.0814, 0.8992], ["Si", 0.4661, 0.0821, 0.4681], ["O", 0.3706, 0.156, 0.0544], ["O", 0.5224, 0.5992, 0.3312], ["O", 0.4104, 0.9272, 0.6799], ["O", 0.0555, 0.3144, 0.1517], ["Si", 0.1399, 0.014, 0.7352]]}, "structure_after_r2scan": {"lattice_angstrom": [[12.374, 0.1, 0.573], [0.1, 12.222, 0.012], [0.573, 0.012, 11.571]], "sites_fractional": [["O", 0.035, 0.5715, 0.809], ["O", 0.0317, 0.3913, 0.9361], ["O", 0.7606, 0.3195, 0.7522], ["O", 0.9872, 0.4246, 0.5809], ["Si", 0.112, 0.3846, 0.5863], ["O", 0.5163, 0.2036, 0.4394], ["O", 0.1855, 0.93, 0.612], ["Si", 0.1931, 0.9111, 0.168], ["Si", 0.7955, 0.4972, 0.0229], ["Si", 0.6735, 0.8661, 0.1449], ["O", 0.3508, 0.858, 0.4778], ["Sc", 0.9248, 0.664, 0.8805], ["Si", 0.1477, 0.7251, 0.3096], ["O", 0.5745, 0.9993, 0.7936], ["Si", 0.0054, 0.0179, 0.3364], ["O", 0.4866, 0.6652, 0.6061], ["Si", 0.7403, 0.4511, 0.7802], ["Si", 0.52, 0.6848, 0.2227], ["Si", 0.0939, 0.2083, 0.2008], ["Si", 0.8668, 0.4582, 0.5523], ["O", 0.7924, 0.5101, 0.6641], ["O", 0.8081, 0.345, 0.5212], ["O", 0.8455, 0.3814, 0.0715], ["O", 0.8801, 0.984, 0.3234], ["Si", 0.8807, 0.8016, 0.6445], ["Si", 0.103, 0.4663, 0.8397], ["O", 0.2846, 0.0057, 0.1718], ["O", 0.8629, 0.545, 0.4494], ["O", 0.3266, 0.6156, 0.4921], ["O", 0.9775, 0.991, 0.9855], ["O", 0.3312, 0.5407, 0.7055], ["Sc", 0.2683, 0.2001, 0.6322], ["O", 0.0173, 0.1463, 0.3015], ["O", 0.1852, 0.4614, 0.4965], ["O", 0.8155, 0.915, 0.6623], ["O", 0.1336, 0.7874, 0.4369], ["Si", 0.5307, 0.949, 0.6801], ["Si", 0.965, 0.3209, 0.0332], ["O", 0.0375, 0.9833, 0.464], ["O", 0.4456, 0.7918, 0.27], ["O", 0.8105, 0.6982, 0.3096], ["O", 0.7798, 0.1469, 0.6162], ["O", 0.0115, 0.8282, 0.6329], ["O", 0.1456, 0.1374, 0.0849], ["O", 0.4733, 0.997, 0.3633], ["Si", 0.2656, 0.1332, 0.1387], ["O", 0.4791, 0.6176, 0.1192], ["O", 0.9374, 0.2042, 0.98], ["O", 0.1618, 0.8902, 0.0391], ["O", 0.596, 0.834, 0.6519], ["O", 0.363, 0.4635, 0.3387], ["O", 0.2317, 0.8009, 0.2283], ["Si", 0.3322, 0.5191, 0.8442], ["Si", 0.0613, 0.8873, 0.9603], ["O", 0.5002, 0.3586, 0.0525], ["O", 0.0101, 0.0518, 0.7136], ["Si", 0.8046, 0.9802, 0.2191], ["O", 0.0377, 0.7158, 0.249], ["O", 0.2878, 0.7488, 0.6658], ["O", 0.5434, 0.033, 0.5699], ["O", 0.5582, 0.8122, 0.4403], ["Sc", 0.5117, 0.3281, 0.7764], ["Si", 0.4932, 0.4719, 0.3511], ["O", 0.9924, 0.7766, 0.9824], ["Sc", 0.8522, 0.0513, 0.7199], ["O", 0.0807, 0.9509, 0.2409], ["O", 0.815, 0.8647, 0.1375], ["O", 0.3966, 0.4041, 0.8644], ["O", 0.8543, 0.7254, 0.7556], ["O", 0.6122, 0.4608, 0.8227], ["O", 0.4151, 0.2896, 0.6387], ["O", 0.1458, 0.2607, 0.5571], ["O", 0.3434, 0.0982, 0.5238], ["O", 0.6863, 0.6646, 0.5148], ["Si", 0.7459, 0.2705, 0.621], ["Si", 0.2664, 0.5332, 0.4126], ["Si", 0.3125, 0.8692, 0.6139], ["Si", 0.4566, 0.8661, 0.3832], ["O", 0.8124, 0.4984, 0.8805], ["O", 0.5175, 0.2023, 0.8844], ["Sc", 0.6386, 0.3349, 0.1346], ["Si", 0.8853, 0.0844, 0.9966], ["O", 0.2001, 0.6051, 0.3256], ["Sc", 0.6273, 0.0505, 0.9351], ["O", 0.676, 0.9594, 0.25], ["Si", 0.5839, 0.7423, 0.5534], ["O", 0.8272, 0.082, 0.1301], ["O", 0.5098, 0.4252, 0.4817], ["O", 0.2137, 0.096, 0.7532], ["Sc", 0.9078, 0.7194, 0.1712], ["Si", 0.8061, 0.6667, 0.4434], ["O", 0.4016, 0.6061, 0.9055], ["Si", 0.5108, 0.3024, 0.5323], ["O", 0.8612, 0.6043, 0.0526], ["O", 0.635, 0.745, 0.1769], ["O", 0.6692, 0.486, 0.0617], ["O", 0.1395, 0.3963, 0.7224], ["O", 0.5931, 0.1768, 0.0749], ["O", 0.6319, 0.92, 0.0325], ["O", 0.8718, 0.7507, 0.5168], ["Si", 0.0875, 0.8778, 0.5283], ["O", 0.1182, 0.9052, 0.83], ["O", 0.5678, 0.387, 0.2718], ["O", 0.2171, 0.2187, 0.2437], ["Si", 0.4865, 0.231, 0.0205], ["Si", 0.3588, 0.6414, 0.6195], ["Sc", 0.507, 0.5208, 0.986], ["O", 0.209, 0.5018, 0.9001], ["O", 0.6143, 0.2943, 0.6136], ["O", 0.7962, 0.0705, 0.9018], ["Si", 0.4671, 0.0813, 0.4733], ["O", 0.3714, 0.1789, 0.066], ["O", 0.5333, 0.5974, 0.3295], ["O", 0.3973, 0.9254, 0.691], ["O", 0.0248, 0.3089, 0.1521], ["Si", 0.1256, 0.0061, 0.7393]]}, "run_times": ["r²SCAN and HSE06 on the channel's crystal in our DFT code (8 atoms): 26 s on 16 vCPUs (Intel Xeon).", "melt, quench and vibrations of the glass with PET-MAD, 6 runs (116 atoms): 1,742 to 3,213 s each on 4 vCPUs (AMD EPYC, Intel Xeon).", "r²SCAN relaxation of the glass in our DFT code, 6 runs (116 atoms): 104 to 599 s each on 16 vCPUs (AMD EPYC, Intel Xeon).", "levels of the glass in our DFT code, once with HSE06 and twice with dielectric-dependent PBE0, 6 runs (116 atoms): 260 to 508 s each on 16 vCPUs (AMD EPYC, Intel Xeon).", "melt and quench of the insulator on the channel with PET-MAD, 10 runs (220 atoms): 577 to 1,751 s each on 16 vCPUs (AMD EPYC, Intel Xeon).", "r²SCAN relaxation of the stack in our DFT code, 10 runs (220 atoms): 93 to 541 s each on 16 vCPUs (AMD EPYC, Intel Xeon)."]}